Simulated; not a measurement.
{"formula": "CdGeAs2", "space_group": "I-42d", "property": "relaxed structure and ground state", "method": {"name": "SCAN", "program": "VASP 6.6.1", "in_general": "The crystal is relaxed with density functional theory in VASP, a plane-wave PAW code, using SCAN, a meta-GGA functional, with spin. DFT starts from a learned potential's guess (PET-MAD or PET-OMat) where that lies near the starting structure, and from the starting structure too where the guess goes far. A few collinear magnetic orders are tried wherever a moment survives, and the relaxation keeps the starting symmetry unless such an order lowers it. All this is at 0 K, for perfectly ordered crystals, without zero-point energy, spin–orbit coupling, a Hubbard U or long-range dispersion forces. VASP gives the energies, forces and stresses, and our own optimiser moves the atoms and the cell, with the stress corrected for the finite cutoff."}, "values": {"volume_Å3_per_atom": 25.14, "density_g_per_cm3": 5.53, "formation_energy_eV_per_atom": -0.121, "band_gap_eV": 0.0, "magnetic_order": "none"}, "structure": {"cell": {"a": 5.966, "c": 11.304}, "sites": [["Cd", "4a", 0, 0, 0], ["Ge", "4b", 0, 0, 0.5], ["As", "8d", 0.2765, 0.25, 0.125]], "relaxed_in": "SCAN", "starting_structure": "a calculated one from the Materials Project", "before_relaxation": {"space_group": "I-42d", "cell": {"a": 5.978, "c": 11.329}, "sites": [["Cd", "4a", 0, 0, 0], ["Ge", "4b", 0, 0, 0.5], ["As", "8d", 0.2788, 0.25, 0.125]]}}, "notes_on_the_results": {"notes": ["Relaxed CdGeAs₂: space group I-42d, 8 atoms in the primitive cell, 25.14 Å³ per atom, 5.53 g/cm³", "Neighbours: Cd has 4 As at 2.63 Å [CdAs₄ tetrahedron, angles 107 to 115°]. Ge has 4 As at 2.45 Å [GeAs₄ tetrahedron]. As has 2 Ge at 2.45 Å and 2 Cd at 2.63 Å.", "Formation energy: −0.121 eV per atom, from hcp Cd (space group P6_3/mmc), Ge (space group Fd-3m) and grey As (space group R-3m).", "Magnetism: no moments survive from a start with parallel spins.", "Band gap (SCAN): none, or under 0.05 eV, as the valence and conduction bands touch or nearly do. They are at most 0.02 eV apart, and the search goes no further. The density of states at the Fermi level, averaged over about 0.1 eV, is under 0.02 per eV per atom."]}, "run_times": {"this_calculation": ["VASP, SCAN single point, 3 runs (8 atoms): from 3.6 min (3×3×3 k-mesh, spin-polarised, light settings) to 5.8 min (5×5×5 k-mesh) on 4 vCPUs (AMD EPYC), summing to 15 min.", "The learned potential PET-OMat, finite-difference Hessian to precondition DFT's relaxation (8 atoms): 11 s on 4 vCPUs (AMD EPYC).", "VASP, SCAN relaxation (8 atoms, 75 k-points, 3 steps): 5.7 min on 16 vCPUs (AMD EPYC).", "VASP, SCAN single point with band energies (8 atoms, 5×5×5 k-mesh, bands at 306 k-points): 13 min on 16 vCPUs (Intel Xeon).", "Together these used 6.1 vCPU-hours."]}}